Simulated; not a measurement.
{"guest": "S", "face": "TaSi₂(10-12)", "about": "S in place of Si, from the face inwards. That bears on whether it gathers at the face of a growing film of TaSi2, or is buried in it. The face was cut from the crystal with a = 4.80, c = 6.59 Å, with Si outermost.", "method": "Plane-wave PAW DFT in VASP 6.6.1, with its usual datasets at 450 eV. rev-vdW-DF2 made the structures, from the proposals of the learned potential PET-MAD. RPBE, BEEF-vdW and r²SCAN+rVV10 are single points on those, with all lengths scaled to each one's own lattice. The face is an ideal one, in a small cell with no other defect, and energies are electronic unless they say otherwise. The slab is Ta24Si52, 10.2 Å thick with its lowest 24 atoms held, in a cell of 1.02 nm² by 23.9 Å. Its k-mesh is 2×2 shifted for structures and 4×3 shifted for energies, which are extrapolated from a Gaussian smearing of 0.2 eV, and have a dipole correction. The slab's runs have no spin, and each state was tested for a magnet from one start in rev-vdW-DF2. As the clean slab relaxed, an atom moved by 0.37 Å from the ideal cut. Against rev-vdW-DF2's, lengths are +0.6% in RPBE, +0.0% in BEEF-vdW, -0.5% in r²SCAN+rVV10. The guest is counted from H2S less H2, in the gas, and the atom that it replaces from solid Si, which needn't be in equilibrium with this compound.", "search": "One Si atom was replaced in each of 4 of its planes. At each site, PET-MAD relaxed 32 starts up to 1.5 Å off the site, and DFT the lowest one or two that stayed within 2.4 Å of it and left the other atoms on theirs. Any structure in which whole planes of the film had slid was set aside, even if lower, since these values are for the unfaulted film. The guest may be lower between the atoms, on top of the face, or where a neighbour has filled the site, none of which is sought here, and nor is any barrier.", "known_errors": ["Our check against measurements, mostly quoted ones, had only lone atoms in pure metals, with no halogen and only two on a lattice site. It added the interstitials' zero-point energies. For the deepest H's energy against the enthalpy of solution in the bulk, in 14 cases (H), rev-vdW-DF2 was off by a mean 0.11 eV (24% of their mean size), and by 21% in the changes between them, which met our mark. The first figure is 42% in RPBE, 52% in BEEF-vdW and 23% in r²SCAN+rVV10. For the face's state against the deepest, beside the enthalpy of segregation, in 15 cases (C, S, Si and H), rev-vdW-DF2 was off by a mean 0.29 eV (23% of their mean size), and by 56% in the changes between them, which missed our mark. The first figure is 25% in RPBE, 25% in BEEF-vdW and 30% in r²SCAN+rVV10. Those on a lattice site were off by 0.70 eV (50%) and 0.75 eV (79%), against measurements that we had marked beforehand as weak.", "In random samples, the differences between a case's states and tops moved by a mean 0.01 eV (1% of their mean size) and at most 0.10 eV, in 174 cases, with two more k-points each way in rev-vdW-DF2. Lone atoms' formation energies then moved by a mean 0.01 eV (1% of their mean size) and at most 0.14 eV, in 171 cases. The Bader charges' grid wasn't tested.", "Our DFT code, a second code with its own datasets, differed on the energies between states and tops by a mean 0.02 eV (1% of their mean size) and at most 0.14 eV, in 122 cases, and in r²SCAN+rVV10 by a mean 0.02 eV (1% of their mean size) and at most 0.15 eV, in 122 cases. It didn't repeat the formation energies.", "On lattice sites, a larger slab moved those differences in rev-vdW-DF2 by a mean 0.11 eV (13% of their mean size) and at most 0.53 eV, in 18 cases, and the formation energies by a mean 0.09 eV (5% of their mean size) and at most 0.59 eV, in 20 cases.", "Between the atoms, a larger slab moved those differences in rev-vdW-DF2 by a mean 0.08 eV (4% of their mean size) and at most 0.37 eV, in 9 cases, and the formation energies by a mean 0.05 eV (4% of their mean size) and at most 0.20 eV, in 9 cases.", "With three times the starts, on the same potential, 1 of 119 states and 1 of 15 tops were new or over 0.05 eV lower."], "sites": [{"site_under_the_outermost_atoms_Å": 0.0, "the_guest_lies": "beside or over the vacancy, rather than in it", "formation_energy_eV": {"rev-vdW-DF2": -0.93, "RPBE": -0.52, "BEEF-vdW": -0.82, "r²SCAN+rVV10": -0.85, "range": "0.41 eV, 53% of their mean size", "signs": "agree"}, "energy_over_that_at_4.2_Å_eV": {"rev-vdW-DF2": -1.43, "RPBE": -1.76, "BEEF-vdW": -1.73, "r²SCAN+rVV10": -1.62, "range": "0.33 eV, 20% of their mean size", "signs": "agree"}, "in_rev-vdW-DF2": {"move_off_the_site_Å": 1.79, "height_over_the_clean_face's_outermost_atoms_Å": 0.82, "nearest_neighbours_Å": {"Ta": [2.38, 2.4]}, "bader_charge_e": -0.81, "largest_move_of_a_film_atom_Å": 0.17, "it_and_its_neighbours_Å": "S 0.00 0.00 0.82; Ta -0.24 -1.39 -1.11; Ta 1.02 1.50 -0.75"}}, {"site_under_the_outermost_atoms_Å": 0.4, "the_guest_lies": "in the site", "formation_energy_eV": {"rev-vdW-DF2": -1.32, "RPBE": -0.75, "BEEF-vdW": -1.11, "r²SCAN+rVV10": -1.23, "range": "0.57 eV, 52% of their mean size", "signs": "agree"}, "energy_over_that_at_4.2_Å_eV": {"rev-vdW-DF2": -1.81, "RPBE": -1.99, "BEEF-vdW": -2.02, "r²SCAN+rVV10": -2.0, "range": "0.21 eV, 11% of their mean size", "signs": "agree"}, "in_rev-vdW-DF2": {"move_off_the_site_Å": 0.37, "height_over_the_clean_face's_outermost_atoms_Å": -0.24, "nearest_neighbours_Å": {"Ta": [2.54, 2.54, 3.03], "Si": [2.68, 2.76]}, "bader_charge_e": -0.88, "largest_move_of_a_film_atom_Å": 0.08, "it_and_its_neighbours_Å": "S 0.00 0.00 -0.24; Ta -2.09 1.05 -1.22; Ta -0.90 -1.97 -1.57; Si 0.29 2.06 -1.94; Si 1.47 -0.93 -2.38; Ta 2.68 1.03 -1.22"}}, {"site_under_the_outermost_atoms_Å": 1.9, "the_guest_lies": "in the site", "formation_energy_eV": {"rev-vdW-DF2": 0.08, "RPBE": 0.82, "BEEF-vdW": 0.47, "r²SCAN+rVV10": 0.33, "range": "0.74 eV, 174% of their mean size", "signs": "agree"}, "energy_over_that_at_4.2_Å_eV": {"rev-vdW-DF2": -0.42, "RPBE": -0.42, "BEEF-vdW": -0.44, "r²SCAN+rVV10": -0.44, "range": "0.02 eV, 5% of their mean size", "signs": "agree"}, "in_rev-vdW-DF2": {"move_off_the_site_Å": 0.23, "height_over_the_clean_face's_outermost_atoms_Å": -1.7, "nearest_neighbours_Å": {"Ta": [2.47, 2.56, 2.58, 2.72], "Si": [2.53, 2.64, 2.7]}, "bader_charge_e": -1.05, "largest_move_of_a_film_atom_Å": 0.37, "it_and_its_neighbours_Å": "S 0.00 0.00 -1.70; Ta -1.16 2.01 -0.86; Si 1.25 1.29 0.09; Ta 2.36 -0.87 -1.24; Ta -2.39 -0.87 -1.24; Si 0.24 -2.19 -0.24; Si -1.18 -1.82 -3.31; Ta 1.17 -0.61 -4.08"}}, {"site_under_the_outermost_atoms_Å": 4.2, "the_guest_lies": "in the site", "formation_energy_eV": {"rev-vdW-DF2": 0.5, "RPBE": 1.24, "BEEF-vdW": 0.91, "r²SCAN+rVV10": 0.77, "range": "0.74 eV, 87% of their mean size", "signs": "agree"}, "in_rev-vdW-DF2": {"move_off_the_site_Å": 0.05, "height_over_the_clean_face's_outermost_atoms_Å": -4.19, "nearest_neighbours_Å": {"Ta": [2.5, 2.57, 2.65, 2.66, 2.89], "Si": [2.67, 2.69, 2.69, 2.91, 2.92]}, "bader_charge_e": -1.0, "largest_move_of_a_film_atom_Å": 0.14, "it_and_its_neighbours_Å": "S 0.00 0.00 -4.19; Ta -0.12 0.21 -1.70; Ta -1.27 -0.88 -6.24; Ta 2.24 -1.12 -3.33; Ta -0.10 2.08 -5.85; Si 1.16 -1.99 -5.55; Si -0.02 2.51 -3.24; Si 2.33 1.05 -5.02; Ta -2.51 -1.14 -3.32; Si -2.60 1.02 -4.99; Si -0.19 -2.30 -2.40"}}], "run_times": ["rev-vdW-DF2 single points on a crystal at several volumes in VASP, 2 runs (2 to 9 atoms): 395 to 716 s each on 16 vCPUs (AMD EPYC).", "RPBE single points on a crystal at several volumes in VASP, 2 runs (2 to 9 atoms): 23 to 119 s each on 16 vCPUs (AMD EPYC).", "BEEF-vdW single points on a crystal at several volumes in VASP, 2 runs (2 to 9 atoms): 395 to 758 s each on 16 vCPUs (AMD EPYC).", "r²SCAN+rVV10 single points on a crystal at several volumes in VASP, 2 runs (2 to 9 atoms): 367 to 454 s each on 16 vCPUs (AMD EPYC).", "a search with the learned potential PET-MAD, 5 runs (76 atoms): 63 to 112 s each on 16 vCPUs (AMD EPYC, Intel Xeon).", "rev-vdW-DF2 relaxation of a slab in VASP, with the learned potential PET-MAD choosing the steps, 7 runs (76 atoms): 457 to 1,196 s each on 16 vCPUs (AMD EPYC, Intel Xeon).", "rev-vdW-DF2 single point on a slab in VASP, with Bader's charges by critic2, 5 runs (76 atoms): 468 to 803 s each on 16 vCPUs (AMD EPYC, Intel Xeon).", "RPBE, BEEF-vdW and r²SCAN+rVV10 single points on a slab in VASP, 5 runs (76 atoms): 1,846 to 3,556 s each on 16 vCPUs (AMD EPYC, Intel Xeon).", "rev-vdW-DF2 test for spin in VASP, 5 runs (76 atoms): 762 to 1,049 s each on 16 vCPUs (AMD EPYC, Intel Xeon).", "rev-vdW-DF2 relaxation of a molecule, and its single points in four functionals, in VASP, 2 runs (2 to 3 atoms): 132 to 206 s each on 16 vCPUs (AMD EPYC)."]}